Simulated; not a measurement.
{"formula": "CsMgH3", "space_group": "R-3m", "property": "point defect", "of": {"defect": "Sr on Cs's site", "site": ["Cs", "6c", 0, 0, 0.2132]}, "method": {"name": "r²SCAN supercell at one k-point, searched from several starting structures in PBEsol, corrected for its size, and set against HSE06's band edges", "program": "VASP 6.6.1, with our DFT code for the band edges and the permittivity, and pydefect 0.10.1 for the correction"}, "notes": ["Charges from +1 to −1 were calculated, in a supercell of 60 atoms whose images lie 10.3 Å apart. There, at one mean-value k-point, away from Γ, VASP relaxed twelve defect structures with PBEsol, and then, with r²SCAN, the best at each charge that the defect held. A relaxation stops, often at its first step in the second functional, once it is predicted to gain under 4 meV more in the first or 8 meV in the second, and that gain is counted. One that runs out of steps may have up to 50 meV left. The size correction (after Kumagai and Oba) uses a static permittivity of 7.9. Of two sites it is on the one that is lowest at a charge of +1, by 0.11 eV in PBEsol. Its other charges were started only there, and on another site its levels may differ.", "The remaining notes are on the crystal's structure and ground state.", "The measured crystal that matches it was made under high pressure, and may be only metastable at normal pressure.", "The gap in r²SCAN is typically 20 to 30% too narrow, by our tests."], "caution": "Some of these results are doubtful; see the notes after them.", "values": {"host_band_gap_eV": 3.67, "stable_charges": [1, 0], "further_charges_may_be_stable": true, "transition_levels": [{"charges": "+1/0", "above_valence_band_eV": null, "below_conduction_band_eV": null}], "formation_energy_with_fermi_level_at_valence_band_top_eV": {"+1": -2.0, "0": null, "-1": 5.99}, "formation_energy_with_fermi_level_in_mid_gap_eV": -0.16, "growth_for_these_energies": {"chemical_potentials_from_elements_at_0_K_eV": {"Sr": -1.29, "Cs": -0.45}, "in_equilibrium_with": ["elemental Mg", "solid Cs₄Mg₃H₁₀ from the Materials Project", "solid SrMgH₄ from the Materials Project"]}, "unpaired_electrons": {"+1": 0, "0": 1}}, "structure": {"cell": {"a": 6.232, "c": 22.249}, "sites": [["Cs", "3a", 0, 0, 0], ["Cs", "6c", 0, 0, 0.2132], ["Mg", "3b", 0, 0, 0.5], ["Mg", "6c", 0, 0, 0.3791], ["H", "9e", 0.5, 0, 0], ["H", "18h", 0.1362, 0.8638, 0.5591]], "relaxed_in": "r²SCAN", "starting_structure": "a measured one, of the deuterated compound, from the Crystallography Open Database"}, "ground_state": {"method": "r²SCAN", "program": "our DFT code", "energy_above_hull_meV_per_atom": 0, "magnetic_order": "none"}, "notes_on_the_results": {"notes": ["Aligned by the mean electrostatic potential, HSE06's valence-band top lies 0.41 eV below r²SCAN's, and its conduction-band bottom 0.02 eV above r²SCAN's, whose gap is 3.25 eV with the supercell's settings. Unless it is said below, a deep level stays put while those edges move, so its depth changes by that edge's shift.", "It isn't known whether the defect can turn negative.", "At a charge of +1, it has 12 H at 2.73 to 3.36 Å and 4 Mg at 3.40 to 3.72 Å, where Cs had 12 H at 3.15 to 3.22 Å and 4 Mg at 3.69 to 3.74 Å, and lies 0.3 Å off the site. At a charge of 0 the defect has the localised electron. 36% of its orbital is on one Mg, with 7% on one Cs nearby. The Mg's 6 bonds to H, of 1.95 to 2.08 Å, change by between −0.01 and +0.35 Å.", "At a charge of −1 it or the atoms near it can rearrange, but the best such structure that was found misses being stable by 0.79 eV where it comes nearest: it has 10 H at 2.19 to 3.27 Å and 3 Mg at 3.44 to 3.85 Å, where Cs had 12 H at 3.15 to 3.22 Å and 4 Mg at 3.69 to 3.74 Å (of which 1 Mg is now 4.14 Å away and 2 H are now 3.81 to 3.87 Å away), and lies 0.7 Å off the site, and one H atom has moved 1.8 Å towards the defect's site.", "By these energies the crystal can't form from H₂ at 1000 K and 1 bar (−0.71 eV for H), so the growth that needs the least of that gas is taken, whether or not it is the best.", "At a charge of −1 the extra electrons spread widely from each of the search's usual starting structures that settled in PBEsol, whose conduction band lies too low. So four distorted starting structures were relaxed again at a k-point where that band lies 0.33 eV higher. The lowest structure that kept those electrons localised was relaxed in r²SCAN at the usual k-point, and kept them there too.", "These further numbers aren't settled. The distortion that traps the electron costs 0.95 eV, so that its light would peak at 2.58 eV.", "At a charge of 0 the electron is loosely trapped. In our tests such ones came out up to 1.1 eV deeper than in HSE06, so that charge's energy and levels aren't settled.", "These numbers aren't settled, and are only for information. With the Fermi level at the valence-band top, the formation energy came out at 1.53 eV at a charge of 0. A localised carrier's energy is from an orbital of the distorted cell without it, and moves with its band edge from r²SCAN to HSE06. Counted from the valence-band top, the runs put the level (+1/0) at 3.53 eV.", "With the Fermi level less than 2.00 eV above the valence-band top its energy is below zero, so it would form until it had pushed the Fermi level back.", "Only the nearest neighbours are listed, so longer bonds may be left out. HSE06 often makes so wide a gap too narrow, by a few tenths of an eV or, in the widest, by over 2 eV, so levels may lie further from one edge or both than is given, and one just inside the true gap may be missed. The edges' error also passes into the formation energies of charged states, and of those with a shallow or localised carrier.", "Another form of this crystal is 3 meV per atom lower, so this one may be unstable to a distortion that this supercell can't hold."], "on_the_method": {"known_error": "Twenty donors' levels were 0.15 eV from measured ones on average, but the seven deeper than 0.1 eV were 0.4 off and the worst 1.4; formation energies were 0.5 eV off for Schottky and Frenkel pairs, nearly all in halides, and a like calculation of neutral oxygen vacancies was 0.8 eV off."}}, "run_times": {"this_property": ["Our DFT code, r²SCAN single point (15 atoms, 49 k-points): 6 s on 4 vCPUs (Intel Xeon).", "Our DFT code, HSE06 single point with band energies (15 atoms, 25 k-points, bands at 2 k-points): 21 s on 16 vCPUs (AMD EPYC).", "Our DFT code, r²SCAN single point with band energies (15 atoms, 108 k-points, bands at 4 k-points): 10 s on 4 vCPUs (Intel Xeon).", "Our DFT code, r²SCAN DFPT Γ-point phonons, permittivity and Born charges with their ground state (15 atoms, 49 k-points, further k-points of its own for the field's response): 17 s on 16 vCPUs (AMD EPYC).", "pydefect, finite-size charge corrections, 15 runs: 2 to 4 s each on 4 vCPUs (Intel Xeon), summing to 40 s.", "Its runs, timed or not, include those on the perfect crystal, and any on an element, but not those behind its hull of competing phases."]}}